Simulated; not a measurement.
{"formula": "Ba3EuBr8", "space_group": "I4/mmm", "property": "relaxed structure and formation energy", "method": {"name": "r²SCAN+rVV10", "program": "dft"}, "notes": ["A learned potential took the relaxation's first steps, and DFT finished it. No distortion of lower symmetry was looked for, except any that an order of spins or orbitals brings, so the crystal may be unstable against one.", "The hull is built from a list of measured and predicted phases of these elements, in the same method. Most of those were relaxed by a learned potential and then loosely by DFT, which in a few left the potential's cell as it was.", "A label such as Ba1 counts that element's sites, in the structure's order.", "The formation energy is relative to bcc Ba, distorted bcc Eu (antiferromagnetic in r²SCAN+rVV10) and solid Br₂.", "Our list of phases has no other structure of this formula, so none was compared.", "r²SCAN can make the volume of a compound of divalent Eu 5% too small.", "r²SCAN+rVV10 can choose the wrong magnetic order, or give one to a crystal that really has none."], "caution": "Some of these results are doubtful; see the notes after them.", "values": {"formation_energy_eV_per_atom": -2.469, "energy_above_hull_meV_per_atom": 31, "cohesive_energy_eV_per_atom": 4.21, "band_gap_eV": 1.53, "gap_is_direct": true, "least_direct_gap_eV": 1.53, "density_g_per_cm3": 4.6, "volume_Å3_per_atom": 36.18, "magnetic_order": "ferromagnetic", "kind_of_order_is_decided_in_this_method": false, "net_moment_μB_per_formula_unit": 7.0, "dimensions_of_bonding": 3, "is_polar": false, "nearest_neighbours_Å": {"Eu–Br": 3.2, "Ba–Br": 3.3}, "neighbours": {"Ba1": "8 Br at 3.31 Å [BaBr₈ cube]", "Ba2": "8 Br at 3.30 Å [BaBr₈ cube]", "Eu": "8 Br at 3.20 Å [EuBr₈ cube]", "Br": "1 Eu at 3.20 Å and 3 Ba (2 at 3.30 and 1 at 3.31 Å)"}, "lowest_mixture_of_other_formulas": [{"formula": "BaBr2", "space_group": "Pnma", "share_of_atoms": 0.75, "formation_energy_eV_per_atom": -2.556, "structure_is_from": "the Materials Project"}, {"formula": "EuBr2", "space_group": "P4/n", "share_of_atoms": 0.25, "formation_energy_eV_per_atom": -2.329, "structure_is_from": "the Materials Project"}], "energy_above_that_mixture_meV_per_atom": 31}, "structure": {"cell": {"a": 7.574, "c": 15.137}, "sites": [["Ba", "2a", 0, 0, 0], ["Ba", "4d", 0, 0.5, 0.25], ["Eu", "2b", 0, 0, 0.5], ["Br", "16m", 0.244, 0.244, 0.3778]], "relaxed_in": "r²SCAN+rVV10", "before_relaxation": {"source": "a calculated one, made by putting other elements into a structure from the Materials Project or the Crystallography Open Database and relaxing it with the learned potential PET-OMat", "space_group": "I4/mmm", "cell": {"a": 7.693, "c": 15.356}, "sites": [["Ba", "2a", 0, 0, 0], ["Ba", "4d", 0, 0.5, 0.25], ["Eu", "2b", 0, 0, 0.5], ["Br", "16m", 0.2431, 0.2431, 0.3783]]}}, "notes_on_the_results": {"notes": ["Through its 8 Br, each Ba shares edges with 8 Ba and 4 Eu. Through its 8 Br, Eu shares edges with 12 Ba.", "The magnetic order is undecided, since the lowest states are too close to rank with confidence. The spins lie 7.6 Å or more apart and hardly couple, so they would be paramagnetic at all but the lowest temperatures.", "The band gap is direct, at the zone-boundary point k = (0, 0, 1). Both edges of the gap belong to the majority spin. The valence bands are as high at Γ, to within 0.01 eV. r²SCAN puts europium's filled 4f states too high, so the real gap may be much wider than r²SCAN's. Here k is in the reciprocal axes of the conventional cell."], "on_the_method": {"known_error": "On compounds with a large volume per atom in our tests, it missed measured formation enthalpies by 0.06 eV per atom and volumes by 1.7% on average. Its competing phases and elements may have used any of our builds. Put on one zero, their energies agreed within 0.13 meV per atom in nine of ten, but about one magnetic run in fifty ended in another state."}}, "run_times": {"relaxation_and_ground_state": ["r²SCAN+rVV10 single point, 5 runs (spin-polarised): from 11 s (12 atoms, 16 k-points, light settings) to 20 s (12 atoms, 3×3×3 k-mesh) on 4 vCPUs, summing to 84 s.", "r²SCAN+rVV10 single point (24 atoms, 16 k-points, spin-polarised, light settings): 12 s on 16 vCPUs (AMD EPYC).", "r²SCAN+rVV10 relaxation, 4 runs (spin-polarised): from 9 s (12 atoms, 5×5×5 k-mesh, 2 steps) to 17 s (24 atoms, 64 k-points, 2 steps) on 16 vCPUs (AMD EPYC), summing to 49 s.", "r²SCAN+rVV10 single point with band energies, 2 runs (12 atoms, 128 k-points, spin-polarised): 13 s (bands at 40 k-points) and 14 s (bands at 17 k-points) on 16 vCPUs (AMD EPYC).", "Together these used 29 vCPU-minutes."]}}